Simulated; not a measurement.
{"material": "amorphous Si₆₇Al₁₇Sr₁₆ oxide", "family": "silicate glasses and oxynitrides", "design": {"base": "Si", "second": "Al", "second_percent": 17, "third": "Sr", "third_percent": 16, "fourth": null, "fourth_percent": 0, "nitrogen": 0}, "nominal_atomic_percent": {"Al": 6.17, "O": 63.7, "Si": 24.32, "Sr": 5.81}, "method": "One cell of this glass, which learned potentials quenched from the melt and DFT then relaxed. One cell's values scatter about the glass's. Springs kept the hot anions from pairing. So fast a quench leaves more disorder than a real glass has, and the composition may really crystallise or unmix. VASP then calculated the cells in r²SCAN+rVV10 at one k-point, without spin. A cell counts as relaxed if no force is over 0.15 eV/Å. A learned potential proposes how the ions follow a strain or a field, and directions in which it slides are pinned. That can leave one cell's modulus a fifth too high. The moduli are Voigt's averages, an upper bound. Neighbours are counted within 1.32 times the cation's usual distance to its three nearest anions, and their means are over the cations. The mean bond length averages each kind of bond's median. The formation energy is from the elements' crystals and molecules, whose runs had their own cutoff and k-meshes, with no correction. The electrons' responses are plain r²SCAN's. The spectrum is of independent electrons on a finer mesh, with the empty bands raised by HSE06's shift. Tauc's line is fitted where α is 30,000 to 200,000 per cm, and no gap is given where it ends well below the cells' lowest transitions. The index is at 633 nm, from ε∞ in a finite field, with that spectrum's dispersion.", "check_against_measurements": {"summary": "Against measurements on dense films and bulk glasses of oxides and oxynitrides, this method's mean error, and its root-mean-square error in a change, were: density 1% low and 5% (45 cases); Young's modulus 18% low and 21% (29 cases); index 1% high and 3% (34 cases); dielectric constant κ 3% low and 37% (76 cases); Tauc gap 13% low and 23% (31 cases, and 1 with no value). Over amorphous materials of all sorts, they were 1% high and 2% for 50 bond lengths, and 1% high and 13% for 53 coordination numbers. No formation energy or thermal conductivity was compared.", "properties": {"density": {"bar": "met", "least_change_taken_as_resolved": "12%"}, "Young's modulus": {"bar": "missed, with an error in a change of 21% (23% among films), against a bar of 11% and 64% for predicting no change", "least_change_taken_as_resolved": "26%"}, "refractive index": {"bar": "missed, with an error in a change of 4.1% among films, against a bar of 3.5% and 19% for predicting no change", "least_change_taken_as_resolved": "7%"}, "dielectric constant κ": {"bar": "missed, with an error in a change of 37% (45% among films), against a bar of 15% and 90% for predicting no change", "least_change_taken_as_resolved": "57%"}, "Tauc gap": {"bar": "missed, with an error in a change of 23%, against a bar of 9% and 39% for predicting no change", "least_change_taken_as_resolved": "26%"}, "mean bond length": {"bar": "missed, with an error in a change of 2.7% among films, against a bar of 2% and 22% for predicting no change", "least_change_taken_as_resolved": "4%"}, "mean coordination number": {"bar": "missed, with an error in a change of 13% (15% among films), against a bar of 10% and 69% for predicting no change", "least_change_taken_as_resolved": "17%"}}}, "atoms_in_the_cell": {"Al": 6, "O": 63, "Si": 24, "Sr": 6}, "density_g_per_cm3": 2.631, "youngs_modulus_gpa": 63.837, "mean_coordination": 4.278, "mean_bond_length_angstrom": 1.855, "formation_energy_ev_per_atom": -3.085, "static_dielectric_constant": 6.254, "refractive_index": 1.517, "tauc_gap_ev": 6.557, "bulk_modulus_gpa": 48.007, "shear_modulus_gpa": 24.968, "electronic_dielectric_constant": 2.273, "hse06_gap_between_levels_at_gamma_ev": 5.495, "failures": [], "structure_from_the_learned_potential": {"cubic_cell_side_angstrom": 11.451, "positions_angstrom": {"Al": [[9.867, 1.047, 5.764], [0.695, 6.88, 1.512], [1.111, 5.997, 4.499], [3.319, 9.455, 9.982], [6.438, 0.682, 5.866], [3.468, 1.715, 5.75]], "O": [[2.52, 0.586, 4.809], [8.637, 10.014, 8.838], [2.089, 1.009, 10.968], [5.877, 0.329, 1.588], [6.811, 2.331, 6.284], [3.921, 1.04, 9.007], [6.708, 2.787, 1.274], [7.213, 3.525, 10.222], [9.268, 2.194, 6.964], [8.763, 4.281, 0.681], [4.029, 10.745, 10.958], [1.341, 4.649, 10.406], [9.028, 0.432, 4.396], [11.16, 3.322, 0.47], [4.206, 4.855, 3.184], [9.97, 0.103, 1.968], [10.977, 0.025, 6.549], [1.631, 9.219, 9.969], [5.307, 9.611, 2.748], [10.385, 4.413, 9.436], [3.156, 6.265, 9.632], [1.799, 6.033, 2.744], [6.164, 11.093, 8.733], [11.382, 9.213, 7.969], [0.994, 10.216, 3.907], [4.165, 8.178, 10.879], [3.884, 9.863, 8.349], [7.746, 4.418, 7.533], [0.369, 2.339, 9.584], [5.984, 0.323, 4.254], [2.116, 3.203, 3.446], [4.418, 2.783, 4.809], [3.867, 5.894, 0.852], [0.479, 7.647, 4.579], [11.239, 4.905, 4.91], [10.793, 5.808, 1.359], [0.994, 0.069, 8.69], [4.269, 2.35, 2.279], [10.91, 2.304, 4.932], [5.524, 7.921, 4.898], [10.463, 8.65, 10.306], [1.809, 10.201, 6.505], [3.444, 9.483, 4.608], [8.753, 1.644, 0.094], [7.894, 8.072, 10.598], [7.728, 10.371, 2.691], [8.741, 10.427, 11.37], [4.707, 0.587, 6.676], [7.492, 10.955, 6.581], [10.002, 9.49, 3.747], [0.581, 6.928, 9.081], [6.643, 8.624, 7.812], [1.747, 7.137, 0.183], [4.685, 1.86, 11.275], [0.235, 8.428, 2.079], [1.705, 4.973, 7.839], [4.336, 4.917, 7.314], [11.011, 0.292, 11.03], [10.202, 3.59, 2.814], [3.88, 7.539, 2.832], [2.474, 5.516, 5.484], [8.771, 3.874, 5.072], [2.569, 2.929, 6.684]], "Si": [[3.696, 3.322, 3.473], [8.938, 9.214, 10.231], [3.246, 6.868, 11.166], [3.663, 0.815, 10.612], [4.594, 8.587, 3.851], [9.195, 10.791, 3.249], [10.231, 4.331, 1.379], [7.843, 3.028, 0.133], [2.222, 10.452, 4.962], [0.06, 8.86, 3.6], [2.905, 4.566, 6.726], [4.651, 11.27, 8.165], [8.128, 3.285, 6.484], [5.4, 1.869, 1.295], [0.734, 0.841, 10.07], [3.456, 6.045, 2.437], [0.52, 10.599, 7.408], [7.276, 10.061, 7.917], [9.587, 0.284, 0.375], [0.33, 8.505, 9.376], [1.659, 5.742, 9.253], [0.004, 3.733, 10.373], [10.256, 3.733, 4.428], [6.226, 10.939, 2.956]], "Sr": [[6.153, 9.414, 0.242], [8.402, 5.644, 9.58], [4.853, 7.411, 7.018], [5.692, 3.237, 8.374], [0.056, 3.222, 7.283], [0.788, 1.42, 2.985]]}}, "structure_relaxed_by_dft": {"cubic_cell_side_angstrom": 11.435, "positions_angstrom": {"Al": [[9.852, 1.052, 5.759], [0.698, 6.881, 1.517], [1.127, 5.986, 4.492], [3.324, 9.436, 9.969], [6.428, 0.671, 5.846], [3.473, 1.71, 5.749]], "O": [[2.532, 0.588, 4.797], [8.637, 10.011, 8.827], [2.079, 1.025, 10.955], [5.874, 0.331, 1.566], [6.798, 2.315, 6.265], [3.909, 1.039, 8.987], [6.683, 2.803, 1.288], [7.199, 3.522, 10.213], [9.248, 2.194, 6.961], [8.745, 4.287, 0.691], [4.02, 10.736, 10.942], [1.351, 4.631, 10.378], [9.0, 0.434, 4.4], [11.141, 3.324, 0.463], [4.209, 4.831, 3.168], [9.954, 0.104, 1.972], [10.961, 0.027, 6.538], [1.638, 9.204, 9.952], [5.283, 9.599, 2.727], [10.366, 4.426, 9.415], [3.155, 6.266, 9.612], [1.8, 6.023, 2.738], [6.165, 11.094, 8.728], [11.362, 9.195, 7.956], [0.98, 10.213, 3.92], [4.165, 8.168, 10.878], [3.888, 9.843, 8.338], [7.704, 4.413, 7.522], [0.356, 2.341, 9.556], [5.956, 0.318, 4.239], [2.101, 3.204, 3.443], [4.412, 2.787, 4.808], [3.869, 5.867, 0.84], [0.486, 7.634, 4.57], [11.24, 4.897, 4.901], [10.783, 5.81, 1.371], [0.997, 0.065, 8.682], [4.241, 2.31, 2.287], [10.898, 2.296, 4.926], [5.541, 7.935, 4.886], [10.455, 8.648, 10.305], [1.815, 10.195, 6.503], [3.43, 9.463, 4.589], [8.728, 1.648, 0.112], [7.881, 8.057, 10.578], [7.71, 10.351, 2.687], [8.716, 10.416, 11.359], [4.703, 0.579, 6.662], [7.471, 10.922, 6.565], [9.98, 9.473, 3.747], [0.578, 6.918, 9.067], [6.631, 8.605, 7.839], [1.747, 7.121, 0.185], [4.675, 1.873, 11.252], [0.257, 8.439, 2.075], [1.71, 4.976, 7.812], [4.349, 4.89, 7.319], [10.984, 0.299, 11.011], [10.189, 3.581, 2.808], [3.879, 7.514, 2.832], [2.5, 5.507, 5.467], [8.767, 3.87, 5.072], [2.565, 2.918, 6.681]], "Si": [[3.684, 3.309, 3.469], [8.928, 9.205, 10.221], [3.247, 6.856, 11.151], [3.652, 0.823, 10.595], [4.588, 8.574, 3.838], [9.174, 10.777, 3.25], [10.216, 4.333, 1.378], [7.824, 3.035, 0.148], [2.223, 10.442, 4.958], [0.059, 8.854, 3.601], [2.917, 4.553, 6.715], [4.649, 11.252, 8.152], [8.102, 3.281, 6.475], [5.383, 1.872, 1.293], [0.724, 0.848, 10.055], [3.454, 6.022, 2.426], [0.519, 10.584, 7.401], [7.269, 10.045, 7.916], [9.565, 0.29, 0.38], [0.332, 8.494, 9.367], [1.66, 5.735, 9.232], [11.434, 3.734, 10.35], [10.25, 3.728, 4.42], [6.206, 10.923, 2.939]], "Sr": [[6.156, 9.394, 0.245], [8.363, 5.651, 9.538], [4.891, 7.355, 6.996], [5.679, 3.194, 8.397], [0.051, 3.24, 7.265], [0.801, 1.402, 2.976]]}}, "run_times": ["melt and quench on the learned potential PET-MAD-S 1.6 (with VASP's single points, to correct its pressure), 6 runs (97 to 99 atoms): 6,977 to 10,172 s each on 4 vCPUs (AMD EPYC).", "r²SCAN+rVV10 relaxation in VASP, 6 runs (97 to 99 atoms): 392 to 991 s each on 16 vCPUs (AMD EPYC, Intel Xeon).", "r²SCAN response to a field in VASP, 4 runs (97 to 99 atoms): 930 to 2,664 s each on 16 vCPUs (AMD EPYC).", "r²SCAN response to a field in VASP (again, by damped steps, as the Born charges had missed their sum rule) (99 atoms): 2,904 s on 16 vCPUs (AMD EPYC).", "r²SCAN+rVV10 force constants in VASP, 4 runs (97 to 99 atoms): 258 to 625 s each on 16 vCPUs (AMD EPYC, Intel Xeon).", "r²SCAN+rVV10 elastic constants in VASP, 6 runs (97 to 99 atoms): 837 to 1,221 s each on 16 vCPUs (AMD EPYC).", "HSE06 levels in VASP, 4 runs (97 to 99 atoms): 143 to 216 s each on 16 vCPUs (AMD EPYC, Intel Xeon).", "r²SCAN optical spectrum in VASP, 4 runs (97 to 99 atoms): 229 to 742 s each on 16 vCPUs (AMD EPYC)."]}